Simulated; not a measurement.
{"formula": "ThOSe", "space_group": "P4/nmm", "property": "band gap under pressure", "method": {"name": "r²SCAN, from cells of slightly less and more volume with the shape and atoms relaxed, at 0 K", "program": "dft", "known_error": "In our tests of r²SCAN on nine mostly stiff crystals without moments, the gap's dE/d ln V was on average 1.0 eV from the measured one and its dE/dP 7 meV per GPa, though a soft crystal's error per GPa can be many times that."}, "notes": ["The slopes leave out spin–orbit coupling, which can change them.", "The remaining notes are on the crystal's structure and ground state.", "The gap in r²SCAN is typically 20 to 30% too narrow, by our tests.", "With spin–orbit coupling a gap in r²SCAN is usually too narrow, so it needn't be nearer the real one than the gap without."], "structure": {"origin_choice": 2, "cell": {"a": 4.038, "c": 7.071}, "sites": [["Th", "2c", 0.25, 0.25, 0.1876], ["O", "2a", 0.75, 0.25, 0], ["Se", "2c", 0.25, 0.25, 0.6384]], "relaxed_in": "r²SCAN", "starting_structure": "a measured one from the Crystallography Open Database"}, "values": {"gap_slope_with_pressure_meV_per_GPa": -28.1, "gap_slope_with_log_volume_eV": 3.44, "least_direct_gap_slope_with_log_volume_eV": 3.44, "hydrostatic_bulk_modulus_GPa": 122}, "ground_state": {"method": "r²SCAN", "program": "dft", "energy_above_hull_meV_per_atom": 0, "band_gap_eV": 1.23, "band_gap_with_spin_orbit_eV": 1.03, "magnetic_order": "none"}, "notes_on_the_results": {"notes": ["With 2% less and more volume (steps of 0.02 in ln V), and the shape and atoms relaxed, the pressure changes by +2.60 and −2.30 GPa, which is a bulk modulus of 122 GPa. Each 1% of volume changes a by 0.24% and c by 0.53%.", "The r²SCAN gap changes by −69 meV when squeezed and by +69 meV when stretched, so dE/d ln V is 3.44 eV and dE/dP is −28.1 meV per GPa.", "The gap stays direct, so the least direct gap has nearly the same slope."]}, "run_times": {"this_property": ["r²SCAN relaxation in a fixed cell, 7 runs (6 atoms, 384 k-points): from 13 s (1 step) to 22 s (4 steps) on 4 vCPUs (AMD EPYC), summing to 2.2 min.", "r²SCAN single point with band energies, 3 runs (6 atoms, 72 k-points, bands at 42 k-points): 9 to 11 s each on 4 vCPUs (AMD EPYC), summing to 31 s.", "Together these used 11 vCPU-minutes."]}}